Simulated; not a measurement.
{"formula": "Bi2N2Se3", "space_group": "P-1", "property": "orbital make-up of the electronic states", "method": {"name": "r²SCAN+rVV10, with Löwdin's projections of the states", "program": "our DFT code", "known_error": "In our tests on 61 crystals, our DFT code and VASP agreed within 0.05 eV on a centre and 1 point on a share nine times in ten, but another choice of orbitals often changes a share by 10 to 60% of itself, and typically moves a centre by 0.1 eV, or by 0.3 for an early metal's d and 0.7 for a metal's p."}, "notes": ["Our DFT code projects the states on free atoms' orbitals, made orthogonal by Löwdin's method, and our own script averages over energy, so counts and shares are approximate.", "A shell's centre is the mean energy of the middle 80% of its filled states, over all its element's atoms, and its marks are the means around their 10% and 90% points. Its count includes its share of the bonds, so a formally empty shell has one too.", "What a shell has below the lowest energy that is counted, as in the 2s bands of N, O and F, is left out, so its count can be short.", "Energies are from the valence-band top, and states are counted down to −12 eV, or −17 for Bi 6s. A shell may have gaps between its marks, so its centre is a mean and needn't be a level. Weight in a distant band can pull a mark far out, and the centre too.", "The shares of the highest filled and the lowest empty state are means over any states that are degenerate with them. Those within 0.3 eV can differ, since a flatter band nearby can outweigh that state.", "The rest of the states lies in shells that aren't named, such as most elements' outer s, or in no orbital, as between the atoms.", "These states are calculated without spin–orbit coupling, which would split Bi 6p and Se 4p, and could mix or swap the make-up of the band edges.", "The remaining notes are on the crystal's structure and ground state.", "The ground state's two gaps alone don't show whether spin–orbit coupling has inverted the bands.", "Without spin–orbit coupling, the gap in r²SCAN+rVV10 of a compound of Pb, Bi or Po can be far wider than the real one, as it is in PbTe and Bi₂Te₃.", "With spin–orbit coupling a gap in r²SCAN+rVV10 is usually too narrow, unless the bands are inverted, so it needn't be nearer the real one than the gap without."], "caution": "The crystal's structure or ground state is in some doubt; see the notes after the results.", "values": {"filled_shells": {"Bi 6s": {"electrons_per_atom": 1.9, "centre_eV": -10.44, "lower_mark_eV": -13.7, "upper_mark_eV": -4.5}, "Bi 6p": {"electrons_per_atom": 2.0, "centre_eV": -3.14, "lower_mark_eV": -4.7, "upper_mark_eV": -1.7}, "N 2p": {"electrons_per_atom": 3.0, "centre_eV": -6.88, "lower_mark_eV": -8.7, "upper_mark_eV": -5.8}, "Se 4p": {"electrons_per_atom": 4.5, "centre_eV": -2.02, "lower_mark_eV": -4.4, "upper_mark_eV": -0.5}}, "shares_within_0.3_eV_of_the_valence_band_top_percent": {"Se 4p": 87, "Bi 6s": 8, "Bi 6p": 1, "N 2p": 1, "the rest": 2}, "shares_within_0.3_eV_of_the_conduction_band_bottom_percent": {"Bi 6p": 71, "Se 4p": 11, "N 2p": 1, "the rest": 17}, "shares_of_the_highest_filled_state_percent": {"Se 4p": 90, "Bi 6s": 8, "Bi 6p": 1, "the rest": 1}, "shares_of_the_lowest_empty_state_percent": {"Bi 6p": 77, "Se 4p": 2, "the rest": 21}}, "structure": {"cell": {"a": 4.153, "b": 7.114, "c": 7.87, "alpha": 79.33, "beta": 61.7, "gamma": 73.01}, "sites": [["Bi", "2i", 0.4605, 0.2881, 0.8834], ["N", "2i", 0.4584, 0.952, 0.471], ["Se", "1a", 0, 0, 0], ["Se", "2i", 0.0693, 0.4289, 0.2404]], "relaxed_in": "r²SCAN+rVV10", "starting_structure": "a calculated one from the Alexandria database"}, "ground_state": {"method": "r²SCAN+rVV10", "program": "our DFT code", "energy_above_hull_meV_per_atom": 103, "magnetic_order": "none"}, "notes_on_the_results": {"notes": ["The remaining notes are on the crystal's structure and ground state.", "The crystal's relaxation moved far from the starting structure."]}, "run_times": {"this_property": ["Our DFT code, r²SCAN+rVV10 single point with density of states (7 atoms, 200 k-points, 896-point k-mesh for the density of states): 29 s on 16 vCPUs (AMD EPYC)."]}}